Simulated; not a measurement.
{"formula": "Ba2ScTaSe6", "space_group": "R-3m", "property": "electric field gradients and quadrupole couplings", "method": {"name": "r²SCAN+rVV10", "program": "dft", "known_error": "In our tests on 74 crystals, 83 quadrupole couplings of various elements lay typically 10% from the measured ones, and within 25% four times in five, though small ones can be far off."}, "notes": ["The gradients are for atoms at rest. Vzz is the tensor's principal value of largest size. A coupling is the size of eQVzz/h, for the isotope's tabulated quadrupole moment Q (Stone, IAEA, INDC(NDS)-0833, 2021). A site's number counts its element's sites in the structure's order.", "Spin–orbit coupling is left out, which can move the gradients at and beside Ta. In our tests it moved some heavy elements' by next to nothing, and Bi's in Bi₂Se₃ by over half."], "caution": "Some of these results are doubtful; see the notes after them.", "values": {"sites": {"Ba1": {"Vzz_1e21_V_per_m2": 3.25, "asymmetry": 0.0, "isotope": "137Ba", "quadrupole_coupling_size_MHz": 18.6, "highest_NQR_line_MHz": 9.28}, "Ba2": {"Vzz_1e21_V_per_m2": 2.13, "asymmetry": 0.0, "isotope": "137Ba", "quadrupole_coupling_size_MHz": 12.1, "highest_NQR_line_MHz": 6.06}, "Sc": {"Vzz_1e21_V_per_m2": -1.03, "asymmetry": 0.0, "Vzz_axis": "along c", "isotope": "45Sc", "quadrupole_coupling_size_MHz": 5.48, "highest_NQR_line_MHz": 1.17}, "Ta1": {"Vzz_1e21_V_per_m2": -1.73, "asymmetry": 0.0, "isotope": "181Ta", "quadrupole_coupling_size_MHz": 133, "highest_NQR_line_MHz": 28.4}, "Ta2": {"Vzz_1e21_V_per_m2": -9.62, "asymmetry": 0.0, "isotope": "181Ta", "quadrupole_coupling_size_MHz": 737, "highest_NQR_line_MHz": 158}, "Se1": {"Vzz_1e21_V_per_m2": 3.36, "asymmetry": 0.29}, "Se2": {"Vzz_1e21_V_per_m2": -4.36, "asymmetry": 0.91}}}, "structure": {"cell": {"a": 7.196, "c": 36.665}, "sites": [["Ba", "6c", 0, 0, 0.126], ["Ba", "6c", 0, 0, 0.2947], ["Sc", "6c", 0, 0, 0.4147], ["Ta", "3a", 0, 0, 0], ["Ta", "3b", 0, 0, 0.5], ["Se", "18h", 0.1641, 0.8359, 0.0403], ["Se", "18h", 0.164, 0.836, 0.2074]], "relaxed_in": "r²SCAN+rVV10", "starting_structure": "a calculated one from the Alexandria database"}, "ground_state": {"method": "r²SCAN+rVV10", "program": "dft", "energy_above_hull_meV_per_atom": 64, "magnetic_order": "none"}, "notes_on_the_results": {"notes": ["At Ba1, Ba2, Ta1, Ta2, Se1 and Se2, a coarser mesh of k-points may change the gradient by up to a quarter, or by 0.04 × 10²¹ V/m² where it is small.", "Where the asymmetry is near 1, Vzz's sign and axis say little.", "The remaining notes are on the crystal's structure and ground state.", "The ground state's bands, in r²SCAN+rVV10, touch or overlap only slightly, and that functional can close a real gap."]}, "run_times": {"this_property": ["r²SCAN+rVV10 single point with electric field gradients, 2 runs (20 atoms): 15 s (196 k-points) and 26 s (392 k-points) on 16 vCPUs (AMD EPYC)."]}}